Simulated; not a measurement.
{"formula": "Ge4Te3S", "space_group": "P2/c", "property": "relaxed structure and formation energy", "method": {"name": "r²SCAN+rVV10", "program": "dft", "known_error": "On compounds with a large volume per atom in our tests, it missed measured formation enthalpies by 0.06 eV per atom and volumes by 1.7% on average. Its competing phases and elements may have used any of our builds. Put on one zero, their energies agreed within 0.13 meV per atom in nine of ten, but about one magnetic run in fifty ended in another state."}, "notes": ["The values with spin–orbit coupling rest on a further run, with no atom moved. All the others leave it out.", "The hull is built from a list of measured and predicted phases of these elements, in the same method. Most of those were relaxed by a learned potential and then loosely by DFT, which in a few left the potential's cell as it was.", "A label such as Ge1 counts that element's sites, in the structure's order.", "The formation energy is relative to diamond Ge, trigonal Te and orthorhombic S₈.", "Our list of phases has no other structure of this formula, so none was compared."], "caution": "Some of these results are doubtful; see the notes after them.", "structure": {"cell": {"a": 7.114, "b": 8.612, "c": 7.163, "beta": 110.44}, "sites": [["Ge", "4g", 0.2469, 0.1478, 0.4915], ["Ge", "4g", 0.2774, 0.3375, 0.0244], ["Te", "2e", 0, 0.3674, 0.25], ["Te", "2e", 0, 0.8782, 0.25], ["Te", "2f", 0.5, 0.622, 0.25], ["S", "2f", 0.5, 0.1541, 0.25]], "relaxed_in": "r²SCAN+rVV10", "before_relaxation": {"source": "a calculated one from the Alexandria database", "space_group": "P2/c", "cell": {"a": 7.195, "b": 8.665, "c": 7.243, "beta": 110.09}, "sites": [["Ge", "4g", 0.2469, 0.1472, 0.4885], ["Ge", "4g", 0.2776, 0.3374, 0.0251], ["Te", "2e", 0, 0.3701, 0.25], ["Te", "2e", 0, 0.8785, 0.25], ["Te", "2f", 0.5, 0.6219, 0.25], ["S", "2f", 0.5, 0.1512, 0.25]]}}, "values": {"formation_energy_eV_per_atom": -0.047, "energy_above_hull_meV_per_atom": 79, "cohesive_energy_eV_per_atom": 3.4, "band_gap_eV": 0.4, "gap_is_direct": false, "least_direct_gap_eV": 0.48, "density_g_per_cm3": 5.7, "volume_Å3_per_atom": 25.7, "magnetic_order": "none", "formation_energy_with_spin_orbit_eV_per_atom": -0.041, "band_gap_with_spin_orbit_eV": 0.37, "least_direct_gap_with_spin_orbit_eV": 0.46, "dimensions_of_bonding": 3, "is_polar": false, "nearest_neighbours_Å": {"Ge–S": 2.41, "Ge–Te": 2.74}, "neighbours": {"Ge1": "4 Te at 2.74 to 3.06 Å and 1 S at 2.90 Å [GeTe₄S square pyramid; 1 more S at 3.33 Å]", "Ge2": "1 S at 2.41 Å and 5 Te at 2.92 to 3.39 Å", "Te1": "6 Ge (2 at 2.74, 2 at 2.97 and 2 at 3.39 Å)", "Te2": "6 Ge (2 at 2.92, 2 at 2.97 and 2 at 3.06 Å)", "Te3": "6 Ge (2 at 2.88, 2 at 2.94 and 2 at 3.06 Å)", "S": "4 Ge (2 at 2.41 and 2 at 2.90 Å, the nearest two 98° apart)"}, "shortest_distances_of_other_pairs_Å": {"Ge–Ge": 3.65}, "lowest_mixture_of_other_formulas": [{"formula": "GeTe", "space_group": "R-3m", "share_of_atoms": 0.75, "formation_energy_eV_per_atom": -0.069, "structure_is_from": "Alexandria"}, {"formula": "GeS2", "space_group": "I-42d", "share_of_atoms": 0.188, "formation_energy_eV_per_atom": -0.399, "structure_is_from": "the Materials Project"}, {"formula": "Ge", "share_of_atoms": 0.062}], "energy_above_that_mixture_meV_per_atom": 79}, "notes_on_the_results": {"notes": ["A learned potential took the relaxation's first steps, and DFT finished it. Its relaxation looked for no distortion of lower symmetry, except any that an order of spins or orbitals brings. A separate calculation of its harmonic phonons, in the same method, gave an imaginary mode. That may mean that the crystal would distort at 0 K. These values are for the structure as given.", "With a gap as narrow as this crystal's, r²SCAN+rVV10 can put the wrong valley lowest, as it does in Ge.", "Through its 4 Te and 1 S, Ge1 shares edges with 7 Ge, and corners with 9 Ge (Ge–Te/S–Ge 89 to 178°). Through its 5 Te and 1 S, Ge2 shares edges with 11 Ge, and corners with 6 Ge (Ge–Te–Ge 89 to 175°).", "No moments survive from a start with parallel spins.", "The band gap is indirect, from a point near k = (0.43, 0.01, −0.39) to Γ. The least direct gap lies at Γ. Here k is in the reciprocal axes of the conventional cell.", "In r²SCAN+rVV10, a gap as narrow as this crystal's is often half the real one, or less."]}, "run_times": {"relaxation_and_ground_state": ["The learned potential PET-MAD, first guess at the structure, which DFT may not use (16 atoms): 14 s on 4 vCPUs (Intel Xeon).", "r²SCAN+rVV10 single point, 2 runs (16 atoms): 19 s (36 k-points) and 32 s (24 k-points, spin-polarised) on 4 vCPUs (Intel Xeon Platinum 8488C).", "r²SCAN+rVV10 relaxation (16 atoms, 48 k-points, 9 steps): 14 s on 16 vCPUs (AMD EPYC).", "r²SCAN+rVV10 relaxation (16 atoms, 120 k-points, 2 steps): 3 s on one H100 GPU.", "r²SCAN+rVV10 single point with band energies (16 atoms, 60 k-points, bands at 120 k-points): 43 s on 4 vCPUs (Intel Xeon 6975P-C).", "r²SCAN+rVV10 single point with band energies, 4 runs (16 atoms, 60 k-points): from 11 s (bands at 45 k-points) to 16 s (bands at 92 k-points) on 16 vCPUs, summing to 52 s.", "r²SCAN+rVV10+SOC single point with band energies (16 atoms, 36 k-points, bands at 13 k-points): 21 s on 16 vCPUs (AMD EPYC).", "Together these used 30 vCPU-minutes and 3 s of an H100."]}}